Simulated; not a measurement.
{"formula": "ZnMoO4", "space_group": "P-1", "property": "electronic permittivity and Born charges", "method": {"name": "HSE06 perturbation theory, with the ions held, on the structure from r²SCAN", "program": "dft", "known_error": "In our tests of HSE06 on 19 crystals without moments, the electronic permittivity was typically 2% from the measured one, and at worst 35% too low."}, "notes": ["The indices and the reflectance, at normal incidence, hold well below the gap and above the vibrations, and the polarisability is by Clausius and Mossotti's relation. A single permittivity is a mean over directions, and the single index and the reflectance follow from the mean electronic permittivity. The principal indices are listed lowest first, and the birefringence is their spread.", "Tensors have x along a and y in the plane of a and b, and a Born tensor is that of the atom at its site's listed position, with a row for each direction of the field. An element's sites are numbered in the structure's order.", "The structure's stability wasn't tested in HSE06.", "The remaining notes are on the crystal's structure and ground state.", "In a wide-gap oxide of Ti, V, Nb, Ta, Mo or W, the gap in r²SCAN is typically 0 to 15% below the measured edge of absorption, by our tests."], "values": {"electronic_permittivity": 3.34, "refractive_index": 1.83, "principal_refractive_indices": [1.798, 1.833, 1.85], "birefringence": 0.053, "reflectance_below_the_gap": 0.086, "electronic_polarisability_Å3_per_formula_unit": 9.01, "electronic_permittivity_tensor": [[3.41, 0.02, -0.05], [0.02, 3.35, 0.03], [-0.05, 0.03, 3.25]], "born_charges_e": [{"site": "Zn1", "mean": 2.64, "tensor": [[3.08, 0.11, -0.25], [0.09, 2.74, -0.29], [-0.01, -0.13, 2.11]]}, {"site": "Zn2", "mean": 3.13, "tensor": [[2.99, 0.23, 0.11], [0.03, 3.18, -0.07], [-0.3, 0.32, 3.21]]}, {"site": "Zn3", "mean": 2.87, "tensor": [[2.99, -0.21, 0.01], [0.03, 2.75, 0.03], [-0.09, -0.13, 2.87]]}, {"site": "Mo1", "mean": 3.94, "tensor": [[4.12, 0.02, -0.11], [-0.22, 4.0, 0.16], [-0.01, 0.18, 3.71]]}, {"site": "Mo2", "mean": 4.32, "tensor": [[4.49, -0.11, 0], [0.08, 4.24, -0.1], [0.16, -0.43, 4.24]]}, {"site": "Mo3", "mean": 4.3, "tensor": [[4.3, -0.06, -0.1], [0.06, 4.49, 0.15], [-0.21, 0.23, 4.11]]}, {"site": "O1", "mean": -1.55, "tensor": [[-0.88, 0.03, 0.02], [0.1, -2.86, 0.84], [-0.04, 0.73, -0.9]]}, {"site": "O2", "mean": -2.05, "tensor": [[-3.17, -1.21, -0.14], [-1.09, -1.95, 0.35], [-0.18, 0.19, -1.03]]}, {"site": "O3", "mean": -1.92, "tensor": [[-2.6, 0.04, 1.31], [0.18, -0.93, -0.23], [1.09, -0.17, -2.24]]}, {"site": "O4", "mean": -1.65, "tensor": [[-0.81, -0.29, -0.26], [-0.21, -2.19, -1.35], [-0.18, -1.34, -1.95]]}, {"site": "O5", "mean": -1.6, "tensor": [[-2.94, 0.17, -0.98], [0.17, -0.75, 0.06], [-0.8, 0.03, -1.11]]}, {"site": "O6", "mean": -1.6, "tensor": [[-0.74, 0.23, -0.14], [0.34, -2.42, 1.03], [-0.2, 1.33, -1.64]]}, {"site": "O7", "mean": -2.02, "tensor": [[-3.04, -1.12, -0.08], [-1.19, -1.99, 0.36], [-0.12, 0.18, -1.04]]}, {"site": "O8", "mean": -1.65, "tensor": [[-0.71, -0.04, -0.25], [-0.18, -1.34, -1.1], [-0.29, -1.02, -2.89]]}, {"site": "O9", "mean": -2.04, "tensor": [[-2.74, 1.1, 0.64], [0.97, -1.86, -0.3], [0.91, -0.48, -1.52]]}, {"site": "O10", "mean": -1.66, "tensor": [[-2.58, 0.84, 0.68], [0.69, -1.27, -0.16], [0.83, -0.23, -1.12]]}, {"site": "O11", "mean": -1.94, "tensor": [[-0.91, 0.12, -0.39], [-0.13, -1.52, -0.56], [-0.38, -0.33, -3.38]]}, {"site": "O12", "mean": -1.52, "tensor": [[-0.85, 0.15, -0.08], [0.28, -2.32, 1.17], [-0.16, 1.09, -1.4]]}]}, "structure": {"cell": {"a": 6.955, "b": 8.34, "c": 9.695, "alpha": 96.58, "beta": 107.02, "gamma": 101.71}, "sites": [["Zn", "2i", 0.0322, 0.1144, 0.2877], ["Zn", "2i", 0.2537, 0.6952, 0.9099], ["Zn", "2i", 0.4662, 0.3056, 0.512], ["Mo", "2i", 0.0226, 0.2964, 0.625], ["Mo", "2i", 0.3003, 0.3969, 0.1602], ["Mo", "2i", 0.4943, 0.0108, 0.2433], ["O", "2i", 0.0221, 0.123, 0.7141], ["O", "2i", 0.0487, 0.2681, 0.1432], ["O", "2i", 0.1425, 0.2723, 0.4837], ["O", "2i", 0.1523, 0.4805, 0.7531], ["O", "2i", 0.2347, 0.7005, 0.4612], ["O", "2i", 0.2546, 0.5619, 0.0725], ["O", "2i", 0.2643, 0.867, 0.7625], ["O", "2i", 0.3396, 0.9048, 0.0699], ["O", "2i", 0.3507, 0.1372, 0.3181], ["O", "2i", 0.441, 0.289, 0.0768], ["O", "2i", 0.4467, 0.4775, 0.3501], ["O", "2i", 0.4501, 0.135, 0.6465]], "relaxed_in": "r²SCAN", "starting_structure": "a measured one from the Crystallography Open Database"}, "ground_state": {"method": "r²SCAN", "program": "dft", "energy_above_hull_meV_per_atom": 0, "magnetic_order": "none"}, "run_times": {"this_property": ["HSE06 single point (36 atoms, 8 k-points): 3.0 min on 16 vCPUs (AMD EPYC).", "HSE06 DFPT permittivity and Born charges with their ground state (36 atoms, 8 k-points): 16 min on 16 vCPUs (AMD EPYC).", "Together these used 5.0 vCPU-hours."]}}